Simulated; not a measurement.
{"formula": "Cu2CdGeTe2S2", "space_group": "C2", "property": "point defect", "of": {"defect": "Sb on Ge's site"}, "method": {"name": "HSE06 supercell at one k-point, with the atoms held where r²SCAN left them after a search in PBEsol, and corrected for its size", "program": "VASP 6.6.1, with our DFT code for the band gap and the permittivities, and pydefect 0.10.1 for the correction"}, "notes": ["Only the nearest neighbours are listed, so longer bonds may be left out.", "The remaining notes are on the crystal's structure and ground state.", "r²SCAN puts Cu's and Ag's filled d levels too high, so such a compound's gap is typically 0.6 to 1.1 eV too narrow, and can close."], "caution": "Some of these results are doubtful; see the notes after them.", "values": {"host_band_gap_eV": 1.04, "stable_charges": [1, 0, -1], "transition_levels": [{"charges": "+1/0", "above_valence_band_eV": 0.61, "below_conduction_band_eV": 0.43}, {"charges": "0/-1", "above_valence_band_eV": 0.85, "below_conduction_band_eV": 0.19}]}, "structure": {"cell": {"a": 12.505, "b": 5.831, "c": 5.839, "beta": 116.08}, "sites": [["Cu", "4c", 0.2502, 0, 0.3031], ["Cd", "2a", 0, 0.479, 0], ["Ge", "2b", 0, 0.0397, 0.5], ["Te", "4c", 0.142, 0.7794, 0.8721], ["S", "4c", 0.1306, 0.2427, 0.3984]], "relaxed_in": "r²SCAN", "starting_structure": "a calculated one from the Open Quantum Materials Database"}, "ground_state": {"method": "r²SCAN", "program": "our DFT code", "energy_above_hull_meV_per_atom": 41, "magnetic_order": "none"}, "notes_on_the_results": {"notes": ["Charges from +1 to −1 were calculated, in a supercell of 48 atoms whose images lie 10.8 Å apart. There, at one mean-value k-point, away from Γ, VASP relaxed eleven defect structures with PBEsol, and then, with r²SCAN, the best at each charge that the defect held. A relaxation stops, often at its first step in the second functional, once it is predicted to gain under 4 meV more in the first or 8 meV in the second, and that gain is counted. One that runs out of steps may have up to 50 meV left. The size correction (after Kumagai and Oba) uses a static permittivity of 12.1 to 13.6 by axis, from our DFT code's perturbation theory with r²SCAN. That functional gives this crystal a direct gap of only 0.41 eV, so the permittivity is a rough one, from a coarse k-mesh that avoids the points of high symmetry.", "VASP then ran HSE06 on three of the defect's structures and on the perfect cell, with the atoms held. Those are the states that were stable in r²SCAN or might become so, and the hybrid hasn't tested any other charge. The valence-band top is the perfect cell's highest level, moved by r²SCAN's step from its k-point to the true top, and the gap of 1.0 eV is HSE06's by our DFT code. These values leave out spin–orbit coupling, which narrows the ground state's gap by 0.05 eV.", "As the Fermi level rises through the gap, the defect's charge goes from +1 to 0, then −1. (+1/0) lies 0.61 eV above the valence-band top and 0.43 eV below the conduction-band bottom. (0/−1) lies 0.85 eV above the valence-band top and 0.19 eV below the conduction-band bottom.", "Counting from the valence-band top, the study from r²SCAN's energies, in the same gap, has (+1/0) at 0.58 eV; (0/−1) at 0.90 eV.", "At a charge of +1, it has 2 S at 2.50 Å and 2 Te at 2.80 Å, where Ge had 2 S at 2.30 Å and 2 Te at 2.61 Å. At a charge of 0, with one unpaired electron and 54% of the atoms' spin on two S and one Sb, it has 2 S at 2.59 Å and 2 Te at 2.83 Å, where Ge had 2 S at 2.30 Å and 2 Te at 2.61 Å, and lies 0.3 Å off the site. At a charge of −1, it has 2 S at 2.64 Å and 2 Te at 2.88 Å, where Ge had 2 S at 2.30 Å and 2 Te at 2.61 Å, and lies 0.5 Å off the site."], "on_the_method": {"known_error": "Twenty donors' levels were 0.13 eV from measured ones on average, but the eight deeper than 0.1 eV were 0.3 off and the worst 1.2."}}, "run_times": {"this_property": ["Our DFT code, r²SCAN single point (8 atoms, 48 k-points): 9 s on 4 vCPUs (AMD EPYC).", "Our DFT code, HSE06 single point with band energies (8 atoms, 75 k-points, bands at 1 k-point): 76 s on 16 vCPUs (AMD EPYC).", "Our DFT code, r²SCAN single point with band energies (8 atoms, 5×5×5 k-mesh, bands at 4 k-points): 16 s on 4 vCPUs (AMD EPYC).", "Our DFT code, r²SCAN DFPT permittivity and Born charges with their ground state (8 atoms, 48 k-points): 2.9 min on 16 vCPUs (AMD EPYC).", "Our DFT code, r²SCAN DFPT Γ-point phonons with their ground state (8 atoms, 48 k-points): 14 min on 16 vCPUs (AMD EPYC).", "pydefect, finite-size charge corrections, 12 runs: 2 to 3 s each on 4 vCPUs (AMD EPYC), summing to 30 s.", "Its runs, timed or not, include those on the perfect crystal, and the semilocal search for the defect's structures."]}}